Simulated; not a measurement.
{"formula": "NiIr3Ga3", "space_group": "Cmmm", "property": "relaxed structure and formation energy", "method": {"name": "r²SCAN", "program": "our DFT code", "known_error": "On magnetic metals in our tests, it missed measured formation enthalpies by 0.08 eV per atom and volumes by 2% on average. Its competing phases and elements may have used any of our builds. Put on one zero, their energies agreed within 0.13 meV per atom in nine of ten, but about one magnetic run in fifty ended in another state."}, "notes": ["A learned potential took the relaxation's first steps, and DFT finished it. No distortion of lower symmetry was looked for, except any that an order of spins or orbitals brings, so the crystal may be unstable against one.", "The values with spin–orbit coupling rest on a further run, with no atom moved and the spins started along c. All the others leave it out. In our tests on six compounds, our DFT code and VASP differed by 0.01 eV per atom on average in the coupling's effect on the formation energy.", "The hull is built from a list of measured and predicted phases of these elements, in the same method. Most of those were relaxed by a learned potential and then loosely by DFT, which in a few left the potential's cell as it was.", "In our tests the cohesive energies of 22 transition metals missed by 0.4 eV per atom on average, and a compound carries its elements' errors in proportion.", "The states at the Fermi level are averaged over about 0.1 eV.", "A label such as Ir1 counts that element's sites, in the structure's order.", "The formation energy is relative to ferromagnetic fcc Ni, fcc Ir and α-Ga.", "Our list of phases has no other structure of this formula, so none was compared.", "r²SCAN can give a metal moments that are too large, or that the real one lacks, and can choose the wrong order."], "values": {"formation_energy_eV_per_atom": -0.312, "energy_above_hull_meV_per_atom": 81, "cohesive_energy_eV_per_atom": 5.25, "band_gap_eV": 0.0, "states_at_fermi_level_per_eV_per_atom": 0.46, "unenhanced_sommerfeld_coefficient_mJ_per_K2_per_mol_of_atoms": 1.09, "density_g_per_cm3": 13.83, "volume_Å3_per_atom": 14.49, "magnetic_order": "ferromagnetic", "kind_of_order_is_decided_in_this_method": true, "net_moment_μB_per_formula_unit": 0.8, "formation_energy_with_spin_orbit_eV_per_atom": -0.293, "band_gap_with_spin_orbit_eV": 0.0, "states_at_fermi_level_with_spin_orbit_per_eV_per_atom": 0.46, "dimensions_of_bonding": 3, "is_polar": false, "nearest_neighbours_Å": {"Ni–Ga": 2.53, "Ir–Ga": 2.54}, "neighbours": {"Ni": "4 Ga (2 at 2.53 and 2 at 2.90 Å) and 6 Ir (4 at 2.56 and 2 at 2.73 Å)", "Ir1": "6 Ga (2 at 2.58, 2 at 2.60 and 2 at 2.78 Å), 6 Ir (1 at 2.71, 4 at 2.96 and 1 at 3.07 Å) and 2 Ni at 2.73 Å", "Ir2": "6 Ga (2 at 2.54, 2 at 2.55 and 2 at 2.56 Å), 2 Ni at 2.56 Å and 4 Ir (1 at 2.87, 1 at 2.90 and 2 at 2.96 Å) [distorted cuboctahedron]", "Ga1": "6 Ir (4 at 2.56 and 2 at 2.60 Å), 2 Ni at 2.90 Å and 4 Ga (2 at 2.95 and 2 at 2.98 Å)", "Ga2": "2 Ni at 2.53 Å, 6 Ir (4 at 2.55 and 2 at 2.78 Å) and 2 Ga at 2.91 Å", "Ga3": "6 Ir (4 at 2.54 and 2 at 2.58 Å) and 6 Ga (2 at 2.91, 2 at 2.95 and 2 at 2.98 Å)"}, "shortest_distances_of_other_pairs_Å": {"Ni–Ni": 3.61}, "lowest_mixture_of_other_formulas": [{"formula": "NiIr6Ga5", "space_group": "Immm", "share_of_atoms": 0.429, "formation_energy_eV_per_atom": -0.382, "structure_is_from": "Alexandria"}, {"formula": "IrGa", "space_group": "C2/m", "share_of_atoms": 0.429, "formation_energy_eV_per_atom": -0.441, "structure_is_by_analogy": true}, {"formula": "Ni3Ga", "space_group": "Pm-3m", "share_of_atoms": 0.143, "formation_energy_eV_per_atom": -0.278, "structure_is_from": "the Materials Project"}], "energy_above_that_mixture_meV_per_atom": 81}, "structure": {"cell": {"a": 8.345, "b": 8.415, "c": 5.776}, "sites": [["Ni", "4g", 0.2837, 0, 0], ["Ir", "4k", 0, 0, 0.2344], ["Ir", "8m", 0.25, 0.25, 0.2485], ["Ga", "4h", 0.2512, 0, 0.5], ["Ga", "4i", 0, 0.2887, 0], ["Ga", "4j", 0, 0.2465, 0.5]], "relaxed_in": "r²SCAN", "before_relaxation": {"source": "a calculated one from the Alexandria database", "space_group": "Cmmm", "cell": {"a": 8.44, "b": 8.503, "c": 5.825}, "sites": [["Ni", "4g", 0.2834, 0, 0], ["Ir", "4k", 0, 0, 0.2317], ["Ir", "8m", 0.25, 0.25, 0.2478], ["Ga", "4h", 0.2508, 0, 0.5], ["Ga", "4i", 0, 0.2945, 0], ["Ga", "4j", 0, 0.2442, 0.5]]}}, "notes_on_the_results": {"notes": ["The IrGa in the mixture lies 11 meV per atom below a measured form, which is in space group Pm-3m (COD 1523837)."]}, "run_times": {"relaxation_and_ground_state": ["The learned potential PET-OMat, first guess at the structure, which DFT may not use (14 atoms): 8 s on 4 vCPUs (AMD EPYC).", "Our DFT code, r²SCAN single point, 4 runs (14 atoms): from 25 s (144 k-points, light settings) to 2.2 min (144 k-points, spin-polarised, light settings) on 4 vCPUs (Intel Xeon), summing to 4.2 min.", "Our DFT code, r²SCAN single point, 17 runs (spin-polarised): from 15 s (14 atoms, 180 k-points, light settings) to 2.3 min (28 atoms, 240 k-points) on 16 vCPUs, summing to 13 min.", "Our DFT code, r²SCAN relaxation, 2 runs (spin-polarised, 5 steps): 33 s (14 atoms, 200 k-points) and 1.8 min (28 atoms, 120 k-points) on 16 vCPUs (Intel Xeon).", "Our DFT code, r²SCAN single point with band energies (14 atoms, 480 k-points, bands at 188 k-points, spin-polarised): 34 s on 16 vCPUs (AMD EPYC).", "Our DFT code, r²SCAN single point with density of states (14 atoms, 108 k-points, 864-point k-mesh for the density of states, spin-polarised): 27 s on 16 vCPUs (Intel Xeon).", "Our DFT code, r²SCAN+SOC single point with density of states (14 atoms, 108 k-points, 864-point k-mesh for the density of states): 2.0 min on 16 vCPUs (Intel Xeon).", "Together these used 5.1 vCPU-hours."]}}